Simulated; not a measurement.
{"material": "amorphous AlN", "defect": "interstitial Al", "method": "These results are calculated by density functional theory, in the hybrid HSE06 unless a key names another functional. The film is modelled by 6 periodic cells, with no surface, which were chosen from 12 for a low energy and a wide gap. First the learned potential PET-MAD-S 1.6 quenched them from the melt at about 100 K/ps, with springs to keep hot anions from pairing. r²SCAN then aged each by keeping whichever of over 100 local disturbances lowered it, and r²SCAN+rVV10 relaxed it to zero stress. Plain r²SCAN then relaxed its atoms once more. Each site is a random hollow of a cell. The film only relaxes about the defect, and isn't melted or annealed with it. The search can move the defect by a bond or more, and to another place at each charge. Our plane-wave PAW DFT code relaxed each charge at fixed volume and spin, first in r²SCAN (500 eV) from distorted starts and from the neighbouring charges' structures, and then in HSE06 (450 eV) from the best of those, at the k-point (¼, ¼, ¼), with Γ too for the band edges. Spin–orbit coupling and zero-point motion are left out. Charged cells have Kumagai and Oba's correction, and vertical levels that of Gake et al., both in our own code, with the film's dielectric constants from perturbation theory in r²SCAN, at Γ in one to three of its cells.", "known_error": "In our tests, mostly on vacancies, H and main-group guests in oxides and nitrides, a site's thermodynamic level in HSE06 moved by 0.05 eV in VASP at the same structures (root mean square), by 0.2 in a cell four times as large, and by 0.2 with 60% more starts, which moved a mean of six sites by 0.1. Most hardly moved, and a few by 1 eV or more. Those starts moved HSE06's vertical levels by 0.4 eV, and formation energies in both HSE06 and r²SCAN by 0.2, apart from two sites in Si₃N₄. Where we compared them, HSE06's gaps of such cells lay from about 1.5 eV under measured ones (SiO₂ and AlN) to about 1 over (Nb₂O₅), so whether a level near an edge is in a real film's gap isn't settled.", "check_against_measurements": "We found no measured level of an identified defect in an amorphous nitride. In HSE06, eleven vertical levels in amorphous oxides were 0.9 eV from measured absorption, photoemission and detrapping energies (root mean square), which misses our bar of 0.6, though an absorption also has the attraction that these leave out. The error in a change was 1.2 eV, against 2.1 for predicting none. HSE06's thermodynamic levels in two silicate glasses failed against redox potentials in melts: under 80% of pairs were in order, and changes were worse than predicting none. A melt compensates each charge and these cells don't, and the errors follow the defect's charge, by about 1 eV for each unit.", "definitions": "A level is the Fermi level at which two relaxed charges are equal in energy, whatever barrier lies between them. A vertical level keeps the atoms of its first charge, and has no attraction between electron and hole. Each method's edges are its own highest filled and lowest empty levels of the same cell with nothing added. They can be tail states, and they and the film's own traps can lie on the miscoordinated atoms that a fast quench leaves. U is the level at which a charge gains an electron less that at which it loses one. It is given only at sites where every carrier is on or beside the defect, so its mean needn't be the difference of the mean levels. A carrier counts as spread if under about half of it lies in a sphere of 15 atoms' volume. So small a cell can't hold a shallow, hydrogen-like state. A state with no unpaired electron is spin-restricted. Each method has its own state of each charge, which is the lowest that it found, except that one with a spread carrier has to be 0.7 eV lower to count, and one with a carrier trapped elsewhere 0.5 eV. Charges that weren't tried can be lower, as the film itself can trap further carriers. A bond is any contact within 0.45 Å of the covalent radii's sum that no third atom bridges at over 80°. Formation energies have the Fermi level at the method's own valence edge, and exchange atoms with fcc Al. They leave out what the glass itself gained, where undoing the defect shows a gain. An atom's spin or share is that in its Voronoi cell.", "charges_tried": ["+3", "+2", "+1"], "site": "5 of 6", "place_angstrom": [5.85, 3.4, 7.01], "the_host_cells_atoms_by_number_of_bonds_in_r2scan": {"Al": {"3": 2, "4": 50, "5": 2}, "N": {"3": 3, "4": 48, "5": 3}}, "structure_before_relaxing_made_from_the_r2scan_host": {"lattice_angstrom": [[10.479, -0.015, 0.032], [-0.015, 10.631, 0.062], [0.032, 0.062, 10.522]], "positions_angstrom": {"Al1": [3.15, 1.69, 5.89], "Al2": [1.75, 6.84, 5.74], "Al3": [10.29, 4.78, 3.6], "Al4": [6.52, 10.63, 10.24], "Al5": [8.08, 7.09, 2.48], "Al6": [2.25, 2.77, 8.8], "Al7": [0.48, 4.71, 6.62], "Al8": [5.97, 8.87, 3.47], "Al9": [9.98, 8.97, 7.02], "Al10": [8.47, 1.55, 9.95], "Al11": [3.83, 9.45, 5.52], "Al12": [2.97, 8.74, 2.9], "Al13": [4.85, 1.46, 7.86], "Al14": [4.55, 6.6, 1.9], "Al15": [8.0, 0.51, 7.07], "Al16": [7.97, 5.59, 5.41], "Al17": [8.32, 9.63, 1.28], "Al18": [0.63, 9.84, 2.33], "Al19": [9.01, 6.24, 8.34], "Al20": [2.17, 10.35, 8.19], "Al21": [5.87, 0.84, 5.16], "Al22": [10.29, 8.22, 10.36], "Al23": [2.81, 4.69, 3.76], "Al24": [1.4, 5.69, 9.27], "Al25": [7.61, 2.98, 6.95], "Al26": [4.69, 9.55, 8.3], "Al27": [9.5, 5.53, 0.59], "Al28": [3.67, 4.59, 6.86], "Al29": [9.61, 3.19, 1.52], "Al30": [6.46, 1.45, 2.33], "Al31": [1.29, 6.65, 1.68], "Al32": [5.45, 3.51, 4.5], "Al33": [6.77, 8.62, 6.18], "Al34": [7.8, 8.93, 8.92], "Al35": [0.27, 1.67, 6.6], "Al36": [8.44, 10.18, 4.32], "Al37": [1.11, 10.14, 5.19], "Al38": [10.3, 7.6, 4.13], "Al39": [8.29, 2.49, 4.54], "Al40": [2.15, 4.25, 1.29], "Al41": [4.29, 5.2, 9.83], "Al42": [3.2, 1.28, 3.08], "Al43": [3.3, 7.14, 7.7], "Al44": [6.4, 7.1, 0.09], "Al45": [0.46, 1.57, 3.57], "Al46": [6.67, 4.56, 1.71], "Al47": [0.76, 0.87, 0.32], "Al48": [4.6, 3.0, 1.59], "Al49": [9.87, 3.48, 9.01], "Al50": [4.78, 6.69, 4.98], "Al51": [6.12, 6.61, 7.74], "Al52": [3.08, 8.1, 10.41], "Al53": [7.17, 4.3, 9.81], "Al54": [3.65, 0.27, 0.32], "N55": [0.52, 8.19, 5.66], "N56": [8.35, 9.56, 6.15], "N57": [5.46, 4.02, 0.19], "N58": [6.38, 1.46, 6.85], "N59": [1.44, 0.96, 2.08], "N60": [7.03, 8.83, 0.12], "N61": [2.55, 4.32, 9.96], "N62": [4.51, 6.86, 0.05], "N63": [4.45, 1.88, 4.63], "N64": [1.21, 5.18, 4.79], "N65": [0.7, 3.12, 7.72], "N66": [4.61, 1.12, 1.71], "N67": [10.1, 2.3, 10.51], "N68": [3.46, 7.63, 5.92], "N69": [1.12, 8.05, 2.85], "N70": [10.17, 9.85, 0.72], "N71": [7.52, 0.82, 0.94], "N72": [9.23, 7.23, 1.07], "N73": [8.23, 4.23, 0.87], "N74": [10.2, 10.42, 3.93], "N75": [2.76, 10.07, 4.18], "N76": [8.03, 3.07, 8.78], "N77": [2.99, 3.21, 2.56], "N78": [7.16, 3.85, 5.32], "N79": [7.3, 1.01, 3.95], "N80": [6.04, 3.28, 2.76], "N81": [4.96, 0.36, 9.4], "N82": [1.91, 5.82, 7.39], "N83": [6.17, 8.52, 7.93], "N84": [3.09, 8.7, 8.66], "N85": [1.46, 1.66, 5.15], "N86": [6.47, 6.35, 1.88], "N87": [8.98, 1.88, 6.21], "N88": [9.02, 6.21, 3.88], "N89": [6.53, 6.78, 5.82], "N90": [3.71, 0.08, 6.93], "N91": [3.1, 9.31, 1.16], "N92": [3.58, 2.82, 7.44], "N93": [2.9, 5.79, 2.19], "N94": [2.22, 0.99, 9.6], "N95": [9.24, 5.37, 6.74], "N96": [5.63, 9.62, 5.1], "N97": [1.43, 7.2, 10.4], "N98": [7.24, 6.08, 9.14], "N99": [9.44, 8.08, 8.59], "N100": [7.76, 8.91, 3.01], "N101": [4.2, 4.88, 5.02], "N102": [8.02, 0.14, 8.86], "N103": [0.66, 10.47, 7.12], "N104": [4.56, 7.74, 3.34], "N105": [0.38, 4.84, 1.72], "N106": [4.53, 5.74, 8.02], "N107": [10.12, 5.24, 9.42], "N108": [9.69, 2.97, 3.39], "Al109": [5.85, 3.4, 7.01]}}, "gap_in_hse06_ev": 3.39, "gap_in_r2scan_ev": 2.66, "levels": [{"charges": "+3/+2", "above_valence_edge_in_hse06_ev": 1.44, "below_conduction_edge_in_hse06_ev": 1.95, "above_valence_edge_in_r2scan_ev": 0.74}, {"charges": "+2/+1", "above_valence_edge_in_hse06_ev": 1.3, "below_conduction_edge_in_hse06_ev": 2.09, "above_valence_edge_in_r2scan_ev": 0.81}, {"charges": "+3/+1", "above_valence_edge_in_hse06_ev": 1.37, "below_conduction_edge_in_hse06_ev": 2.02, "above_valence_edge_in_r2scan_ev": 0.78}], "vertical_levels": [{"from_charge": "+2", "to_charge": "+3", "above_valence_edge_in_hse06_ev": -0.43, "below_conduction_edge_in_hse06_ev": 3.82, "notes_on_hse06": ["Here it lies within the valence band."]}, {"from_charge": "+2", "to_charge": "+1", "above_valence_edge_in_hse06_ev": 2.34, "below_conduction_edge_in_hse06_ev": 1.05}, {"from_charge": "+1", "to_charge": "+2", "above_valence_edge_in_hse06_ev": 0.29, "below_conduction_edge_in_hse06_ev": 3.1}], "u_by_charge_in_hse06_ev": {"+2": -0.14}, "states_in_hse06": [{"charge": "+3", "unpaired_electrons": 0, "lowest_of_the_charges_tried_at_fermi_levels": "below 1.37 eV", "formation_energy_in_r2scan_ev": -1.53, "correction_included_in_hse06_ev": 1.9, "bonds_of_the_added_Al": "N at 1.85, N at 1.85, N at 1.97, N at 2.20 Å", "other_minima": [{"uncorrected_energy_over_this_in_hse06_ev": 0.28, "unpaired_electrons": 0}], "unpaired_electrons_tried_in_either_method": [0], "starts": {"HSE06": 2, "r²SCAN": 12}, "largest_force_ev_per_angstrom": 0.012, "relaxed_positions_of_atoms_that_moved_over_0.15_angstrom": {"Al13": [4.8, 1.32, 7.94], "Al15": [7.96, 0.7, 7.11], "Al23": [2.63, 4.9, 3.78], "Al25": [8.3, 3.49, 6.99], "Al28": [3.51, 4.7, 6.86], "Al32": [4.67, 3.46, 3.8], "Al42": [3.07, 1.17, 2.93], "Al48": [4.66, 2.92, 1.33], "Al49": [10.0, 3.45, 9.13], "N63": [4.58, 1.97, 4.81], "N72": [9.38, 7.17, 1.15], "N77": [3.15, 3.28, 2.64], "N78": [7.12, 3.87, 5.52], "N92": [3.78, 2.88, 7.36], "N95": [9.17, 5.2, 6.77], "Al109": [5.6, 3.01, 6.13]}}, {"charge": "+2", "unpaired_electrons": 1, "carriers": "on or beside the defect", "formation_energy_in_r2scan_ev": -0.79, "correction_included_in_hse06_ev": 0.93, "bonds_of_the_added_Al": "N at 1.82, N at 1.91, N at 1.92, Al at 2.80 Å", "Al_atoms_that_moved_over_1.2_angstrom_and_may_have_moved_the_defect": 1, "atoms_with_most_spin": [{"atom": "Al109", "spin": 0.39}, {"atom": "Al28", "spin": 0.19, "from_the_added_atom_angstrom": 2.8, "bonds": "N at 1.83, N at 1.86, N at 1.91, Al at 2.80 Å"}], "unpaired_electrons_tried_in_either_method": [1], "starts": {"HSE06": 1, "r²SCAN": 16}, "largest_force_ev_per_angstrom": 0.024, "relaxed_positions_of_atoms_that_moved_over_0.15_angstrom": {"Al7": [0.71, 4.83, 6.62], "Al10": [9.02, 0.79, 10.38], "Al13": [4.71, 1.36, 7.91], "Al15": [8.01, 0.65, 7.14], "Al17": [8.25, 9.31, 1.35], "Al25": [9.03, 3.53, 6.91], "Al28": [4.17, 4.41, 6.81], "Al47": [1.01, 0.96, 0.38], "Al49": [9.76, 3.45, 9.27], "N65": [0.5, 3.17, 7.71], "N71": [7.61, 0.61, 1.09], "N76": [7.99, 3.32, 8.41], "N82": [1.73, 6.07, 7.47], "N100": [7.76, 8.8, 3.13], "Al109": [6.64, 3.13, 7.06]}}, {"charge": "+1", "unpaired_electrons": 0, "carriers": "on or beside the defect", "lowest_of_the_charges_tried_at_fermi_levels": "above 1.37 eV", "formation_energy_in_r2scan_ev": 0.03, "correction_included_in_hse06_ev": 0.28, "bonds_of_the_added_Al": "N at 1.86, N at 1.96, N at 1.99, Al at 2.49 Å", "Al_atoms_that_moved_over_1.2_angstrom_and_may_have_moved_the_defect": 1, "unpaired_electrons_tried_in_either_method": [0, 2], "starts": {"HSE06": 1, "r²SCAN": 29}, "largest_force_ev_per_angstrom": 0.037, "relaxed_positions_of_atoms_that_moved_over_0.15_angstrom": {"Al7": [0.7, 4.82, 6.65], "Al10": [9.01, 0.8, 10.37], "Al15": [8.02, 0.67, 7.14], "Al17": [8.25, 9.33, 1.35], "Al25": [8.9, 3.55, 6.81], "Al28": [4.36, 4.34, 6.89], "Al47": [1.0, 0.98, 0.37], "Al49": [9.77, 3.44, 9.2], "N65": [0.54, 3.17, 7.71], "N71": [7.61, 0.62, 1.08], "N76": [8.01, 3.31, 8.4], "N78": [7.33, 3.82, 5.37], "N82": [1.66, 6.13, 7.48], "N87": [9.11, 1.86, 6.12], "N100": [7.77, 8.8, 3.12], "Al109": [6.56, 3.19, 7.09]}}]}